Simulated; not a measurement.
{"reaction": "[Mn(C₄H₅O₆)(H₂O)₄]⁺ ⇌ [Mn(C₄H₄O₆)(H₂O)₃] + H₂O + H⁺", "what": "Loss of a proton from Mn(II) with 1 × L-tartrate, at a net charge of +1", "ligand": {"name": "L-tartrate", "as_a_neutral_molecule": "C₄H₆O₆", "SMILES_without_its_movable_protons,_and_with_its_donors_numbered": "[O-:2]C(=[O:3])[C@H]([O-:1])[C@@H]([O-:6])C([O-:4])=[O:5]"}, "about": "An equilibrium in water at 25 °C and infinite dilution, of the sort that decides what wet etches, cleans and polishes dissolve and keep in solution. A complex here has one central atom, and is given in its lowest form found, with whatever number of bound waters that has. Ions and ligands are crossed to fill series, so many of these species would really precipitate, polymerise or react further, or form too slowly to be seen, and none of that is considered.", "series": ["Loss of a proton from M(II) with 1 × L-tartrate, at a net charge of +1", "Loss of a proton from Mn(II) with 1 × L, at a net charge of +1", "Loss of a proton from Mn(II) with n × L-tartrate, at a net charge of +3 − 2n", "Loss of a proton from Mn(II) with 1 × L-tartrate, at a net charge of q"], "method": {"solvent": "There are two models of the water, both inside a continuum. The fuller one gives each solute 12 explicit outer waters, beyond any that are bound to its centre. The other has no outer waters. The continuum has no hydrogen bonds, and hydrates small or highly charged ions too weakly, so without outer waters a reaction that neutralises charge is often too favourable by many powers of ten.", "structures": "The learned potential OrbMol-v2, with a cheap continuum and corrections from DFT, searched the number of bound waters, the donors, the protons' places, the shape and the conformation. The lowest forms were then relaxed in B3LYP-D4 by PySCF, in C-PCM water with SMD's radii, with def2-SVP on H to F, def2-TZVP on heavier atoms (less the main groups' f functions), and diffuse functions on N, chalcogens and halogens. They were ranked by their free energy in ωB97M-V, the main method, less 8 kJ/mol for each bound water, which is our estimate of its gain from outer waters. The lowest was given outer waters, as were any close second and any likely form with one or two more bound waters, which may last only among outer ones. The lowest of those was then taken, by that method and the potential's vibrations, or by DFT's own where those were in doubt. It's used in every method. The model with no outer waters uses the form from which that cluster was begun, which needn't be its own lowest. Except under its clusters, a species is described below as it is with no outer waters.", "outer_waters": "The learned potential searched about 250 arrangements of the outer waters on that form, and B3LYP-D4 relaxed the whole of the likeliest cluster in which the solute keeps its protons and ligands. Its vibrations are from one-sided differences of DFT's forces, less the potential's estimate of their anharmonic error. A solute X has the chemical potential of X(H₂O)₁₂, less that of (H₂O)₁₂ at a twelfth of the liquid's concentration. One minimum so stands for the liquid's many arrangements. Bound waters may come off as it relaxes, which leaves more than 12 outer ones, and those further ones are subtracted at water's own chemical potential. The solute's conformation isn't searched again among the waters, so it may keep an inner hydrogen bond that they would really open. A free ligand, or an ion with only water's ligands, usually has the mean of two or three independent searches. Any CCSD(T) value with outer waters is ωB97M-V's, plus what CCSD(T) changes in the reaction without them, in which each proton is for this counted as H₃O⁺ less H₂O. There is none if a species has another form among the waters.", "free_energies": "All methods share the terms for nuclear motion: a rigid rotor with B3LYP-D4's unscaled harmonic vibrations, from differences of its forces, with Grimme's free-rotor entropy for modes under about 100 cm⁻¹. Small imaginary wavenumbers, which waters' nearly free turns often give, count as real. The terms include the spin's multiplicity and the symmetry number, which for a complex and its clusters is that of its donors on the nearest ideal polyhedron, halved if it's chiral and its ligand isn't. A linear complex has the whole molecule's, if that is larger. Other forms, conformers and orbital degeneracy aren't counted. Solutes are at 1 mol/L, and water is the pure liquid.", "energies": "Final energies are single points by PySCF, in the def2-TZVPD basis with density fitting, in SMD's continuum of water at 25 °C, with SMD18's radii for Br and I and at least 2 Å for each metal. Elements past Kr have def2's scalar-relativistic core potentials, and there is no other relativity, no spin–orbit coupling and no counterpoise correction. The second continuum is C-PCM, with 1.2 times the van der Waals radii (1.32 Å for H, and at least 2.4 Å for metals) and no surface tensions. The values in a vacuum are on the same structures. There most ions with two or more negative charges don't bind their last electrons, which only the basis holds in. Open shells are unrestricted. Several fillings of the centre's open shell were tried where its levels lie close.", "water": "With outer waters, a water molecule's chemical potential is the step from (H₂O)₁₂ to (H₂O)₁₃, by the means of about 16 searches of each. Without them, it's that of one molecule in the continuum, at 55.34 mol/L.", "protons": "With outer waters, the proton's chemical potential is calculated, as the step from (H₂O)₁₂ to H⁺(H₂O)₁₂. Without them it isn't calculated: its hydration free energy is −1112.5 kJ/mol, which Tissandier and colleagues derived from measurements (as given by Kelly, Cramer and Truhlar, J. Phys. Chem. B 111, 408).", "properties": "Charges, spins and Wiberg's bond orders are of ωB97M-V's orbitals in SMD, in intrinsic atomic orbitals that are built on the free atoms' Hartree–Fock orbitals. The frontier levels are that calculation's too, where the lowest empty one is often a diffuse state, and the dipole is about the centre of mass.", "tests": "Of 464 species that were searched again with twice the starts, 13 came out over 14 kJ/mol lower with outer waters, which is 2.5 powers of ten in a constant, and 13 as much higher. The largest fall was 25 kJ/mol. Of 925 searches of outer waters on ions that had several, 1 ended over 25 kJ/mol above their middle one, or the lower of two. Such a stray is left out, but wouldn't be noticed in a complex with a ligand, which nearly always has only one. In 189 reactions with no outer waters, ωB97M-V/def2-QZVPPD was 2.9 kJ/mol from the main method on average (4.2% of their free energies' mean size). In 189 reactions with no outer waters, ωB97M-V by Psi4 was 0.9 kJ/mol from the main method on average (1.3% of their free energies' mean size).", "runs": "The runs below include those on rival forms, whose warnings needn't apply to the forms that are used."}, "results": [{"model": "with 12 outer waters", "equation": "[Mn(C₄H₅O₆)(H₂O)₄]⁺ ⇌ [Mn(C₄H₄O₆)(H₂O)₃] + H₂O + H⁺", "known_error": "Against 183 pKa values of complexes and oxoacids that were measured, or follow from measured constants, ωB97M-V's values with 12 outer waters were 1.6 powers of ten off on average (26% of their mean size), with a mean error of −0.3. The other methods' average misses were: PBE0-D3(BJ) 2.2, r²SCAN-D4 2.6, CCSD(T) 2.1 (on 81). Between like-charged cases that differ only in the ion or the ligand, the 1548 changes were off by 55% of their measured mean size, and 90% of the 1221 of a power of ten or more had the right sign. Within one oxidation state, the 563 changes were off by 80% of their measured mean size, and 85% of the 362 of a power of ten or more had the right sign. The check of ωB97M-V, whose marks were 2 powers of ten, 50% and 85%, was missed. For the 50 with this case's charges, the mean error was −0.1, with a standard deviation of 2.5. For the 6 with this ion, the mean error was −0.4, with a standard deviation of 2.2. For the 9 with this ligand, the mean error was −1.7, with a standard deviation of 3.1.", "scatter": "Independent searches of one solute's outer waters scatter by about 6 kJ/mol, which here is a standard deviation of about 1.4 in the value.", "pKa": {"ωB97M-V": 5.6, "PBE0-D3(BJ)": 4.1, "r²SCAN-D4": 3.9}, "agreement": "The 3 methods agree in sign, and span 1.7, or 30% of ωB97M-V's value. They share the structures and the model of the water, whose errors aren't in that spread."}, {"model": "with no outer waters", "equation": "[Mn(C₄H₅O₆)(H₂O)₄]⁺ ⇌ [Mn(C₄H₄O₆)(H₂O)₃] + H₂O + H⁺", "known_error": "Against 184 pKa values of complexes and oxoacids that were measured, or follow from measured constants, ωB97M-V's values with no outer waters were 3.7 powers of ten off on average (61% of their mean size), with a mean error of −1.6. The other methods' average misses were: PBE0-D3(BJ) 3.7, r²SCAN-D4 3.6, LC-ωPBE-D3(BJ) 3.8, CCSD(T) 4.3 (on 98). Between like-charged cases that differ only in the ion or the ligand, the 1583 changes were off by 91% of their measured mean size, and 87% of the 1256 of a power of ten or more had the right sign. Within one oxidation state, the 564 changes were off by 118% of their measured mean size, and 85% of the 363 of a power of ten or more had the right sign. The check of ωB97M-V, whose marks were 2 powers of ten, 50% and 85%, was missed. For the 50 with this case's charges, the mean error was −2.6, with a standard deviation of 3.1. For the 6 with this ion, the mean error was −0.8, with a standard deviation of 2.0. For the 9 with this ligand, the mean error was −3.4, with a standard deviation of 1.5.", "pKa": {"ωB97M-V": -1.1, "PBE0-D3(BJ)": 1.3, "r²SCAN-D4": 0.1, "LC-ωPBE-D3(BJ)": 1.1}, "agreement": "The 4 methods differ in sign, and span 2.4, or 218% of ωB97M-V's value. They share the structures and the model of the water, whose errors aren't in that spread.", "in_another_continuum": {"ωB97M-V in C-PCM": -1.5}}], "free_energy's_parts_kJ_per_mol": {"ωB97M-V energy in a vacuum": 1096.3, "ωB97M-V SMD solvation": 92.6, "the protons' cited hydration": -1112.5, "B3LYP-D4 nuclear motion, with spin and symmetry": -82.6, "total with no outer waters": -6.2, "ωB97M-V change to the model with outer waters": 38.0, "total with 12 outer waters": 31.8}, "species": [{"species": "[Mn(C₄H₅O₆)(H₂O)₄]⁺", "spin": "sextet", "spins_tried": ["sextet"], "ωB97M-V_⟨S²⟩": 8.752, "coordination_number": 6, "shape": "octahedral", "opposite_each_other": ["H₂O and H₂O", "H₂O and alcohol OH of C₄H₅O₆", "H₂O and carboxyl O of C₄H₅O₆"], "bonds_to_the_centre": [{"donor": "carboxyl O of C₄H₅O₆", "B3LYP-D4_lengths_Å": [2.125], "ωB97M-V_bond_orders": [0.2]}, {"donor": "alcohol OH of C₄H₅O₆", "B3LYP-D4_lengths_Å": [2.271], "ωB97M-V_bond_orders": [0.12]}, {"donor": "H₂O", "B3LYP-D4_lengths_Å": [2.198, 2.215, 2.217, 2.225], "ωB97M-V_bond_orders": [0.16, 0.15, 0.15, 0.15]}], "ωB97M-V_charges_e": {"Mn": 1.46, "C₄H₅O₆": -0.73, "H₂O, on average": 0.07}, "ωB97M-V_spin_on_the_centre": 4.8, "the_ligands'_movable_protons_are_on": {"alcohol O, bound to the centre": 1, "alcohol O": 1, "carboxyl O": 1}, "most_positive_proton": {"on": "O", "ωB97M-V_charge_e": 0.436, "B3LYP-D4_bond_length_Å": 0.971}, "ωB97M-V_levels_eV": {"highest filled": -9.396, "lowest empty": 0.414}, "ωB97M-V_dipole_D": 19.41, "ωB97M-V_SMD_solvation_energy_kJ_per_mol": -436.0, "B3LYP-D4_zero_point_energy_kJ_per_mol": 524.5, "symmetry_number": 1, "searched": {"relaxations by the learned potential": 264, "constitutions ranked by DFT": 32, "forms that DFT began to relax": 9}, "other_forms": [{"form": "[Mn(C₄H₅O₆)(H₂O)₅]⁺", "spin": "sextet", "shape": "octahedral", "donors": {"carboxyl O of C₄H₅O₆": 1, "H₂O": 5}, "the_ligands'_movable_protons_are_on": {"carboxyl O": 1, "alcohol O": 2}, "free_energy_above_it_with_no_outer_waters_kJ_per_mol": {"ωB97M-V": 1.1, "PBE0-D3(BJ)": -2.8, "r²SCAN-D4": -5.4, "LC-ωPBE-D3(BJ)": 5.0}}, {"form": "[Mn(C₄H₅O₆)(H₂O)₄]⁺", "spin": "sextet", "shape": "octahedral", "donors": {"alcohol OH of C₄H₅O₆": 1, "carboxyl O of C₄H₅O₆": 1, "H₂O": 4}, "the_ligands'_movable_protons_are_on": {"carboxyl O": 1, "alcohol O, bound to the centre": 1, "alcohol O": 1}, "free_energy_above_it_with_no_outer_waters_kJ_per_mol": {"ωB97M-V": 4.2, "PBE0-D3(BJ)": 0.0, "r²SCAN-D4": 0.1, "LC-ωPBE-D3(BJ)": 3.4}}], "B3LYP-D4_harmonic_wavenumbers_cm⁻¹": "31 38 42 52 54 73 85 87 91 96 101 110 122 124 135 166 203 206 208 239 256 259 275 288 296 303 316 321 327 340 354 401 469 471 479 490 511 519 527 603 630 680 770 825 859 884 906 1001 1064 1122 1171 1196 1223 1265 1304 1371 1385 1400 1425 1573 1574 1576 1596 1640 1771 3074 3132 3396 3692 3752 3752 3755 3779 3782 3806 3827 3830 3832", "B3LYP-D4_atoms_Å": "Mn 0.000 0.000 0.000; O -0.691 -0.137 -2.005; C -0.084 -0.831 -2.884; O -0.388 -0.905 -4.085; C 1.143 -1.647 -2.410; O 1.266 -1.608 -0.985; C 2.421 -1.098 -3.061; O 2.482 0.298 -2.864; C 3.655 -1.792 -2.482; O 3.647 -3.100 -2.721; O 4.541 -1.215 -1.888; H 1.005 -2.684 -2.741; H 2.380 -1.340 -4.136; O 1.566 1.453 -0.583; O -1.573 -1.424 0.671; O -1.194 1.678 0.769; O 1.055 -0.525 1.878; H 1.131 -2.495 -0.617; H 3.226 0.677 -3.358; H 4.445 -3.516 -2.342; H 2.021 1.095 -1.385; H 2.263 1.606 0.073; H -2.412 -1.416 0.183; H -1.818 -1.428 1.610; H -1.768 1.538 1.539; H -0.742 2.523 0.926; H 0.996 0.112 2.609; H 2.000 -0.733 1.794", "forms_compared_with_outer_waters": {"about": "Each is from its own search, and as DFT left it. Their free energies are by ωB97M-V and the learned potential's vibrations, and are unsure by about 10 kJ/mol. ", "forms": [{"form": "[Mn(C₄H₅O₆)(H₂O)₄]⁺", "spin": "sextet", "shape": "octahedral", "donors": {"carboxyl O of C₄H₅O₆": 1, "alcohol OH of C₄H₅O₆": 1, "H₂O": 4}, "the_ligands'_movable_protons_are_on": {"alcohol O, bound to the centre": 1, "alcohol O": 1, "carboxyl O": 1}, "free_energy_kJ_per_mol": 0}, {"form": "[Mn(C₄H₅O₆)(H₂O)₅]⁺", "spin": "sextet", "shape": "octahedral", "donors": {"carboxyl O of C₄H₅O₆": 1, "H₂O": 5}, "the_ligands'_movable_protons_are_on": {"carboxyl O": 1, "alcohol O": 2}, "free_energy_kJ_per_mol": 19}]}, "its_clusters_with_outer_waters": [{"hydrogen_bonds_given_to_the_outer_waters": 10, "hydrogen_bonds_taken_from_them": 4, "ωB97M-V_charge_on_them_e": 0.53, "B3LYP-D4_bonds_to_the_centre_Å": {"carboxyl O of C₄H₅O₆": [2.186], "alcohol OH of C₄H₅O₆": [2.205], "H₂O": [2.209, 2.214, 2.233, 2.249]}, "ωB97M-V_chemical_potential_less_that_with_no_outer_waters_kJ_per_mol": -33.0}], "the_first_cluster's_B3LYP-D4_atoms_Å": "Mn 0.000 0.000 0.000; O -0.489 -0.318 -2.106; C 0.296 -0.996 -2.833; O 0.208 -1.121 -4.075; C 1.461 -1.722 -2.136; O 1.337 -1.594 -0.732; C 2.830 -1.156 -2.611; O 2.897 0.246 -2.540; C 3.889 -1.770 -1.701; O 3.996 -3.067 -1.860; O 4.518 -1.118 -0.875; H 1.410 -2.782 -2.425; H 3.011 -1.509 -3.639; O 1.357 1.573 -0.763; O -1.519 -1.407 0.879; O -1.324 1.674 0.568; O 1.078 -0.235 1.941; H 1.554 -2.461 -0.270; H 2.753 0.649 -3.441; H 4.427 -3.524 -1.061; H 1.987 1.142 -1.393; H 1.903 2.076 -0.117; H -2.032 -0.897 1.549; H -1.033 -2.078 1.406; H -1.958 1.365 1.253; H -0.792 2.372 1.022; H 0.702 0.322 2.673; H 2.046 -0.050 1.877; O -0.218 1.269 3.757; H 0.078 1.360 4.693; H -0.068 2.139 3.320; O 2.558 1.395 -4.917; H 2.834 2.324 -4.876; H 1.594 1.416 -5.147; O 6.295 -2.166 1.038; H 6.107 -1.715 1.875; H 5.743 -1.705 0.369; O 2.829 2.810 1.220; H 3.514 3.457 0.996; H 3.294 1.959 1.407; O -0.114 1.160 -5.486; H -0.679 1.787 -5.009; H -0.159 0.322 -4.960; O 3.724 0.252 1.490; H 4.402 -0.053 2.111; H 3.955 -0.152 0.628; O -2.557 0.396 2.680; H -1.804 0.691 3.251; H -3.370 0.533 3.190; O 0.267 3.365 2.045; H 0.120 4.315 2.160; H 1.213 3.259 1.787; O 1.868 -3.860 0.458; H 1.455 -3.661 1.329; H 2.827 -3.990 0.607; O 4.710 -4.237 0.350; H 5.129 -5.111 0.323; H 5.361 -3.620 0.771; O 0.353 -2.810 2.467; H 0.717 -1.891 2.432; H 0.225 -3.016 3.404; O 0.553 1.473 6.398; H 1.347 2.017 6.520; H 0.793 0.610 6.772"}, {"species": "[Mn(C₄H₄O₆)(H₂O)₃]", "spin": "sextet", "spins_tried": ["sextet"], "ωB97M-V_⟨S²⟩": 8.752, "coordination_number": 6, "shape": "octahedral", "opposite_each_other": ["H₂O and alcohol OH of C₄H₄O₆", "H₂O and carboxyl O of C₄H₄O₆", "H₂O and carboxyl O of C₄H₄O₆"], "bonds_to_the_centre": [{"donor": "carboxyl O of C₄H₄O₆", "B3LYP-D4_lengths_Å": [2.145, 2.159], "ωB97M-V_bond_orders": [0.19, 0.18]}, {"donor": "alcohol OH of C₄H₄O₆", "B3LYP-D4_lengths_Å": [2.269], "ωB97M-V_bond_orders": [0.12]}, {"donor": "H₂O", "B3LYP-D4_lengths_Å": [2.206, 2.214, 2.229], "ωB97M-V_bond_orders": [0.15, 0.15, 0.14]}], "ωB97M-V_charges_e": {"Mn": 1.45, "C₄H₄O₆": -1.7, "H₂O, on average": 0.08}, "ωB97M-V_spin_on_the_centre": 4.79, "the_ligands'_movable_protons_are_on": {"alcohol O, bound to the centre": 1, "alcohol O": 1}, "most_positive_proton": {"on": "O", "ωB97M-V_charge_e": 0.436, "B3LYP-D4_bond_length_Å": 0.971}, "ωB97M-V_levels_eV": {"highest filled": -9.074, "lowest empty": 0.516}, "ωB97M-V_dipole_D": 26.74, "ωB97M-V_SMD_solvation_energy_kJ_per_mol": -312.6, "B3LYP-D4_zero_point_energy_kJ_per_mol": 426.9, "symmetry_number": 1, "searched": {"relaxations by the learned potential": 528, "constitutions ranked by DFT": 58, "forms that DFT began to relax": 12}, "other_forms": [{"form": "[Mn(C₄H₄O₆)(H₂O)₄]", "spin": "sextet", "shape": "octahedral", "donors": {"carboxyl O of C₄H₄O₆": 2, "H₂O": 4}, "the_ligands'_movable_protons_are_on": {"alcohol O": 2}, "free_energy_above_it_with_no_outer_waters_kJ_per_mol": {"ωB97M-V": 6.9, "PBE0-D3(BJ)": 7.3, "r²SCAN-D4": 0.6, "LC-ωPBE-D3(BJ)": 13.8}}, {"form": "[Mn(C₄H₄O₆)(H₂O)₅]", "spin": "sextet", "shape": "octahedral", "donors": {"carboxyl O of C₄H₄O₆": 1, "H₂O": 5}, "the_ligands'_movable_protons_are_on": {"alcohol O": 2}, "free_energy_above_it_with_no_outer_waters_kJ_per_mol": {"ωB97M-V": 18.2, "PBE0-D3(BJ)": 15.3, "r²SCAN-D4": 9.0, "LC-ωPBE-D3(BJ)": 25.7}}], "B3LYP-D4_harmonic_wavenumbers_cm⁻¹": "6 33 42 57 59 64 74 87 93 100 121 149 156 174 195 221 259 277 286 294 300 316 327 329 352 370 398 425 434 473 494 496 513 549 647 711 764 856 870 960 1038 1072 1127 1185 1206 1308 1327 1346 1357 1445 1448 1570 1573 1574 1619 1640 3003 3099 3614 3748 3753 3753 3755 3828 3829 3831", "B3LYP-D4_atoms_Å": "Mn 0.000 0.000 0.000; O -0.065 0.305 2.137; C -0.387 1.466 2.558; O -0.317 1.851 3.738; C -0.855 2.470 1.487; O -1.427 1.714 0.417; C 0.307 3.358 0.968; O 0.601 4.358 1.916; C 1.591 2.587 0.585; O 1.470 1.554 -0.149; O 2.669 3.053 1.001; H -1.611 3.138 1.924; H -0.060 3.820 0.030; O -0.127 -0.026 -2.210; O -1.724 -1.412 0.021; O 1.441 -1.667 0.107; H -1.709 2.304 -0.302; H 1.576 4.361 1.993; H -0.989 -0.229 -2.608; H 0.192 0.768 -2.670; H -2.606 -1.005 0.042; H -1.769 -2.088 -0.674; H 1.424 -2.324 -0.608; H 1.452 -2.181 0.931", "forms_compared_with_outer_waters": {"about": "Each is from its own search, and as DFT left it. Their free energies are by ωB97M-V and the learned potential's vibrations, and are unsure by about 10 kJ/mol. ", "forms": [{"form": "[Mn(C₄H₄O₆)(H₂O)₃]", "spin": "sextet", "shape": "octahedral", "donors": {"carboxyl O of C₄H₄O₆": 2, "alcohol OH of C₄H₄O₆": 1, "H₂O": 3}, "the_ligands'_movable_protons_are_on": {"alcohol O, bound to the centre": 1, "alcohol O": 1}, "free_energy_kJ_per_mol": 0}, {"form": "[Mn(C₄H₄O₆)(H₂O)₄]", "spin": "sextet", "shape": "octahedral", "donors": {"carboxyl O of C₄H₄O₆": 2, "H₂O": 4}, "the_ligands'_movable_protons_are_on": {"alcohol O": 2}, "free_energy_kJ_per_mol": 2}, {"form": "[Mn(C₄H₄O₆)(H₂O)₅]", "spin": "sextet", "shape": "octahedral", "donors": {"carboxyl O of C₄H₄O₆": 1, "H₂O": 5}, "the_ligands'_movable_protons_are_on": {"alcohol O": 2}, "free_energy_kJ_per_mol": 4}]}, "its_clusters_with_outer_waters": [{"hydrogen_bonds_given_to_the_outer_waters": 7, "hydrogen_bonds_taken_from_them": 8, "ωB97M-V_charge_on_them_e": 0.01, "B3LYP-D4_bonds_to_the_centre_Å": {"carboxyl O of C₄H₄O₆": [2.164, 2.187], "alcohol OH of C₄H₄O₆": [2.271], "H₂O": [2.199, 2.217, 2.274]}, "ωB97M-V_chemical_potential_less_that_with_no_outer_waters_kJ_per_mol": -11.0}], "the_first_cluster's_B3LYP-D4_atoms_Å": "Mn 0.000 0.000 0.000; O -0.382 0.148 2.149; C -0.969 1.192 2.592; O -1.262 1.394 3.784; C -1.294 2.271 1.547; O -1.575 1.604 0.325; C -0.129 3.277 1.371; O -0.073 4.128 2.493; C 1.249 2.645 1.098; O 1.318 1.699 0.246; O 2.223 3.141 1.696; H -2.171 2.843 1.884; H -0.364 3.860 0.460; O -0.321 0.075 -2.192; O -1.478 -1.724 -0.129; O 1.536 -1.560 -0.206; H -1.661 2.233 -0.455; H 0.875 4.231 2.702; H -1.289 0.145 -2.379; H 0.083 0.867 -2.631; H -2.382 -1.324 -0.179; H -1.335 -2.252 -0.934; H 1.182 -2.157 -0.909; H 1.612 -2.114 0.619; O -3.014 0.450 -2.541; H -3.506 0.100 -3.300; H -3.464 0.104 -1.745; O -0.969 -0.751 5.508; H -1.049 -0.005 4.866; H -1.133 -1.545 4.977; O -1.187 -2.390 2.555; H -1.342 -2.455 1.588; H -0.877 -1.456 2.630; O 0.193 -2.633 -2.342; H 0.550 -3.088 -3.119; H 0.077 -1.692 -2.602; O -3.858 -1.326 2.692; H -4.522 -2.015 2.845; H -2.993 -1.788 2.747; O 3.045 1.898 -1.832; H 2.473 1.837 -1.028; H 3.342 0.965 -1.956; O -3.697 -0.195 0.169; H -3.882 -0.591 1.055; H -3.060 0.532 0.346; O 1.551 -2.950 2.100; H 0.602 -2.901 2.355; H 1.747 -3.897 2.024; O -1.814 2.959 -1.926; H -2.330 2.225 -2.319; H -0.929 2.883 -2.341; O 4.671 3.009 0.297; H 3.866 3.029 0.860; H 4.329 2.661 -0.550; O 3.734 -0.782 -1.776; H 3.601 -1.306 -2.580; H 3.017 -1.074 -1.168; O 0.719 2.381 -3.164; H 0.819 2.496 -4.121; H 1.636 2.273 -2.800"}], "run_times": ["a search by a learned potential (OrbMol-v2, with a cheap continuum), with single points and forces by B3LYP-D4 in C-PCM water in PySCF, 2 runs (30 to 31 atoms): 934 to 1,109 s each on 16 vCPUs (AMD EPYC, Intel Xeon).", "relaxation of the likeliest forms by B3LYP-D4 in C-PCM water, in PySCF, 4 runs (27 to 33 atoms): 160 to 1,484 s each on 16 vCPUs (AMD EPYC).", "a search by a learned potential (OrbMol-v2, with a cheap continuum), with single points by B3LYP-D4 in C-PCM water in PySCF (3 atoms): 18 s on 8 vCPUs (AMD EPYC).", "relaxation of the likeliest forms by B3LYP-D4 in C-PCM water, in PySCF (3 atoms): 17 s on 4 vCPUs (AMD EPYC).", "vibrations by B3LYP-D4 in C-PCM water, in PySCF (3 atoms): 5 s on 4 vCPUs (AMD EPYC).", "def2-TZVPD single points in PySCF, in four functionals in SMD water, and in ωB97M-V also in C-PCM and a vacuum (3 atoms): 11 s on 4 vCPUs (AMD EPYC).", "def2-TZVPD single points in PySCF, in four functionals in SMD water, and in ωB97M-V also in C-PCM and a vacuum, 11 runs (24 to 33 atoms): 648 to 1,991 s each on 8 vCPUs (AMD EPYC, Intel Xeon).", "vibrations by B3LYP-D4 in C-PCM water, in PySCF, 6 runs (27 to 31 atoms): 746 to 1,990 s each on 32 vCPUs (AMD EPYC, Intel Xeon).", "a search of outer waters by a learned potential (OrbMol-v2, with a cheap continuum), 5 runs (60 to 67 atoms): 1,146 to 1,952 s each on 32 vCPUs (AMD EPYC, Intel Xeon).", "relaxation with outer waters by B3LYP-D4 in C-PCM water, in PySCF, 5 runs (60 to 67 atoms): 1,303 to 2,682 s each on 32 vCPUs (AMD EPYC, Intel Xeon).", "def2-TZVPD single points in PySCF, in three functionals in SMD water (67 atoms): 2,102 s on 60 vCPUs (Intel Xeon).", "def2-TZVPD single points in PySCF, in three functionals in SMD water, 4 runs (60 to 66 atoms): 1,833 to 2,480 s each on 32 vCPUs (AMD EPYC, Intel Xeon).", "vibrations with outer waters by B3LYP-D4 in C-PCM water, in PySCF, 11 runs (60 to 64 atoms): 2,609 to 5,380 s each on 32 vCPUs (AMD EPYC, Intel Xeon).", "a search by a learned potential (OrbMol-v2, with a cheap continuum), with single points by B3LYP-D4 in C-PCM water in PySCF (33 atoms): 713 s on 16 vCPUs (AMD EPYC).", "vibrations by B3LYP-D4 in C-PCM water, in PySCF (24 atoms): 1,149 s on 16 vCPUs (Intel Xeon)."]}